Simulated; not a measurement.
{"formula": "K4MgCdSn2", "space_group": "P-6m2", "property": "Bader charges", "method": {"name": "r²SCAN, with Bader's analysis of the density", "program": "our DFT code", "known_error": "In our tests on over 100 crystals, our DFT code's and VASP's mean charges of an element differed by 0.01 e in the median, and by about 0.3 e at most, in perchlorates, where our DFT code's match a calculation with all the electrons."}, "notes": ["Sites are numbered by element in the order of the structure's list, and are given only where an element's atoms differ by 0.05 e or more.", "A Bader charge is not an oxidation state: in a salt it's usually smaller, and in an alloy it also counts how the atoms share the space.", "Our own script averages the atoms' charges, and gives any maximum of the density on a bond between two like atoms of a non-metal or metalloid to those atoms.", "Electrons between the atoms, as in an electride, count as an atom's unless the density has a maximum there.", "The values leave out spin–orbit coupling.", "The remaining notes are on the crystal's structure and ground state.", "The ground state's two gaps alone don't show whether spin–orbit coupling has inverted the bands."], "caution": "The crystal's structure or ground state is in some doubt; see the notes after the results.", "structure": {"cell": {"a": 5.238, "c": 12.176}, "sites": [["K", "2g", 0, 0, 0.3388], ["K", "2h", "1/3", "2/3", 0.165], ["Mg", "1e", "2/3", "1/3", 0], ["Cd", "1f", "2/3", "1/3", 0.5], ["Sn", "1a", 0, 0, 0], ["Sn", "1d", "1/3", "2/3", 0.5]], "relaxed_in": "r²SCAN", "starting_structure": "a calculated one from the Open Quantum Materials Database"}, "values": {"mean_charges_e": {"K": 0.71, "Mg": 1.15, "Cd": -0.28, "Sn": -1.85}, "charges_of_unlike_sites_e": {"Sn1": -2.55, "Sn2": -1.16}, "mean_basin_volumes_Å3": {"K": 25.5, "Mg": 17.9, "Cd": 40.0, "Sn": 64.7}}, "ground_state": {"method": "r²SCAN", "program": "our DFT code", "energy_above_hull_meV_per_atom": 23, "magnetic_order": "none"}, "notes_on_the_results": {"notes": ["The remaining notes are on the crystal's structure and ground state.", "The ground state's bands, in r²SCAN, touch or overlap only slightly, and that functional can close a real gap."]}, "run_times": {"this_property": ["Our DFT code, r²SCAN single point with Bader charges (8 atoms, 400 k-points): 32 s on 4 vCPUs (Intel Xeon)."]}}